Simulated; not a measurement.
{"formula": "Sc2W3O12", "space_group": "Pbcn", "property": "relaxed structure and formation energy", "method": {"name": "r²SCAN", "program": "dft", "known_error": "On oxides and halides in our tests, it missed measured formation enthalpies by 0.07 eV per atom and volumes by 1% on average. Its competing phases and elements may have used any of our builds. Put on one zero, their energies agreed within 0.13 meV per atom in nine of ten, but about one magnetic run in fifty ended in another state."}, "notes": ["The values with spin–orbit coupling rest on a further run, with no atom moved. All the others leave it out.", "The hull is built from a list of measured and predicted phases of these elements, in the same method. Most of those were relaxed by a learned potential and then loosely by DFT, which in a few left the potential's cell as it was.", "In our tests the cohesive energies of 22 transition metals missed by 0.4 eV per atom on average, and a compound carries its elements' errors in proportion.", "A label such as W1 counts that element's sites, in the structure's order.", "The formation energy is relative to hcp Sc (ferromagnetic in r²SCAN, unlike the real metal; the moments lower that metal by about 40 meV per Sc atom), bcc W and O₂ molecules.", "In a wide-gap oxide of Ti, V, Nb, Ta, Mo or W, the gap in r²SCAN is typically 0 to 15% below the measured edge of absorption, by our tests."], "values": {"formation_energy_eV_per_atom": -2.795, "energy_above_hull_meV_per_atom": 0, "cohesive_energy_eV_per_atom": 6.68, "band_gap_eV": 4.61, "gap_is_direct": false, "least_direct_gap_eV": 4.7, "density_g_per_cm3": 4.43, "volume_Å3_per_atom": 18.38, "magnetic_order": "none", "formation_energy_with_spin_orbit_eV_per_atom": -2.786, "band_gap_with_spin_orbit_eV": 4.6, "least_direct_gap_with_spin_orbit_eV": 4.69, "dimensions_of_bonding": 3, "is_polar": false, "nearest_neighbours_Å": {"W–O": 1.77, "Sc–O": 2.07}, "neighbours": {"Sc": "6 O at 2.07 to 2.12 Å [ScO₆ octahedron]", "W1 and W2": "4 O at 1.77 Å [WO₄ tetrahedron]", "O1, O2, O3, O4, O5 and O6": "1 W at 1.77 Å and 1 Sc at 2.07 to 2.12 Å (W–O–Sc 143 to 174°)"}, "shortest_distances_of_other_pairs_Å": {"Sc–W": 3.67}, "lowest_mixture_of_other_formulas": [{"formula": "Sc2WO6", "space_group": "P321", "share_of_atoms": 0.529, "formation_energy_eV_per_atom": -3.208, "structure_is_by_analogy": true}, {"formula": "WO3", "space_group": "Pbcn", "share_of_atoms": 0.471, "formation_energy_eV_per_atom": -2.313, "structure_is_from": "the Materials Project"}], "energy_above_that_mixture_meV_per_atom": -8}, "measured": ["Measured at 300 K: a = 13.326 Å, b = 9.581 Å and c = 9.671 Å (Zhou et al., Chemistry of Materials, 2008; COD 4001188). The relaxed volume is 1.2% larger. In the measured cell, the relaxed fractional coordinates put every atom within 0.15 Å of its measured place.", "Measured: density 4.49 g/cm³.", "Measured: formation enthalpy -4657 kJ/mol.", "Measured: volume 18.19 Å³/atom (150 K, diffraction).", "Measured: volume 18.15 Å³/atom (350 K, diffraction)."], "structure": {"cell": {"a": 13.364, "b": 9.622, "c": 9.718}, "sites": [["Sc", "8d", 0.1189, 0.2493, 0.0342], ["W", "4c", 0, 0.9756, 0.25], ["W", "8d", 0.1444, 0.3959, 0.3808], ["O", "8d", 0.0275, 0.3215, 0.4246], ["O", "8d", 0.0603, 0.13, 0.8743], ["O", "8d", 0.0905, 0.0828, 0.1691], ["O", "8d", 0.1397, 0.4219, 0.9081], ["O", "8d", 0.1692, 0.3634, 0.2044], ["O", "8d", 0.2393, 0.3213, 0.4852]], "relaxed_in": "r²SCAN", "before_relaxation": {"source": "a calculated one from the Open Quantum Materials Database", "space_group": "Pbcn", "cell": {"a": 12.771, "b": 9.524, "c": 9.544}, "sites": [["Sc", "8d", 0.1257, 0.2482, 0.0428], ["W", "4c", 0, 0.9739, 0.25], ["W", "8d", 0.1458, 0.4121, 0.3737], ["O", "8d", 0.016, 0.3474, 0.4031], ["O", "8d", 0.048, 0.1305, 0.8922], ["O", "8d", 0.1027, 0.0856, 0.1888], ["O", "8d", 0.1491, 0.4008, 0.8911], ["O", "8d", 0.1919, 0.3684, 0.2022], ["O", "8d", 0.2292, 0.335, 0.5025]]}}, "notes_on_the_results": {"notes": ["DFT reaches this structure both by itself and after a learned potential has taken the relaxation's first steps. No distortion of lower symmetry was looked for, except any that an order of spins or orbitals brings, so the crystal may be unstable against one.", "Through its 6 O, Sc shares corners with 6 W. Through its 4 O, each W shares corners with 4 Sc.", "Another structure of this formula, one from the Materials Project in space group P2/c, lies 23 meV per atom above the crystal.", "The relaxed crystal is itself among the listed phases, one from the Materials Project, and the Materials Project or the COD lists a sample in its space group.", "No moments survive from a start with parallel spins.", "The band gap is indirect, from Γ to the zone-boundary point k = (0, 0.5, 0). The least direct gap lies at the zone-boundary point k = (0, 0.5, 0). Here k is in the reciprocal axes of the conventional cell."]}, "run_times": {"relaxation_and_ground_state": ["The learned potential PET-MAD, first guess at the structure, which DFT may not use (68 atoms): 32 s on 4 vCPUs (AMD EPYC).", "r²SCAN single point, 3 runs (68 atoms): from 13 s (36 k-points) to 18 s (8 k-points, spin-polarised) on 16 vCPUs (AMD EPYC), summing to 46 s.", "r²SCAN single point (68 atoms, 4 k-points): 45 s on 4 vCPUs (Intel Xeon).", "r²SCAN relaxation, 2 runs (68 atoms, 8 k-points): 25 s (5 steps) and 28 s (6 steps) on 16 vCPUs (AMD EPYC).", "r²SCAN single point with band energies, 2 runs (68 atoms, 8 k-points): 33 s (bands at 25 k-points) and 68 s (bands at 53 k-points) on 16 vCPUs (AMD EPYC).", "r²SCAN+SOC single point with band energies, 2 runs (68 atoms, 4 k-points, bands at 11 k-points): 93 to 96 s each on 16 vCPUs (AMD EPYC).", "Together these used 1.8 vCPU-hours."]}}